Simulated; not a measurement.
{"formula": "Ca2Mn2C2N", "space_group": "C2/m", "property": "band gap", "method": {"name": "HSE06, without phonons or spin–orbit coupling", "program": "dft", "known_error": "In our tests HSE06 left no gap in two magnets that are measured to have one of about 1 eV or more."}, "notes": ["The calculation keeps the crystal's symmetry, so it could miss a gap that needs orbitals or charges to order, or atoms to pair.", "The remaining notes are on the crystal's structure and ground state.", "r²SCAN can give a metal moments that are too large, or that the real one lacks, and can choose the wrong order."], "structure": {"cell": {"a": 10.222, "b": 3.439, "c": 5.63, "beta": 106.9}, "sites": [["Ca", "4i", 0.4009, 0, 0.696], ["Mn", "4i", 0.1573, 0, 0.9047], ["C", "4i", 0.3091, 0, 0.2175], ["N", "2a", 0, 0, 0]], "relaxed_in": "r²SCAN", "starting_structure": "a calculated one, made by putting other elements into a structure from the Materials Project or the Crystallography Open Database and relaxing it with the learned potential PET-OMat"}, "values": {"band_gap_eV": 0.0}, "ground_state": {"method": "r²SCAN", "program": "dft", "energy_above_hull_meV_per_atom": 68, "band_gap_eV": 0.0, "magnetic_order": "antiferromagnetic"}, "run_times": {"this_property": ["HSE06 single point with band energies (14 atoms, 80 k-points, bands at 11 k-points, spin-polarised): 41 s on 16 vCPUs (AMD EPYC).", "PBEsol+U single point, 2 runs (14 atoms, 18 k-points, spin-polarised): 3 s each on 4 vCPUs (Intel Xeon 6975P-C).", "PBEsol+U search for the lowest filling of the orbitals (14 atoms, 18 k-points, spin-polarised, light settings): 51 s on 4 vCPUs (AMD EPYC 9R45).", "HSE06 single point (14 atoms, 80 k-points, spin-polarised): 39 s on 16 vCPUs (AMD EPYC).", "Together these used 25 vCPU-minutes."]}}